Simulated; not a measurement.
{"formula": "BaLaCoO4", "space_group": "P2_12_12_1", "property": "effective masses", "method": {"name": "r²SCAN+U without spin–orbit coupling or phonons, as the bare bands' conductivity masses, averaged over each edge's carriers at 300 K", "program": "The DFT code and BoltzTraP2 26.3.1"}, "notes": ["A carrier's mass is the harmonic mean over directions.", "The distance to the next band is the least at one k-point, among the states within 0.1 eV of the edge.", "The moments are held in their order, which a real crystal may have lost at 300 K. Another order, even of nearly the same energy, can halve or double a heavy mass.", "These masses can depend strongly on the U, and with the same U two codes differed by a quarter in one of our tests. Real carriers in such a crystal may hop as small polarons, which are left out.", "Coordinates of k are in the reciprocal axes of the conventional cell.", "The remaining notes are on the crystal's structure and ground state.", "In our tests on oxides, the gap in r²SCAN with a U missed measured ones by 0.5 eV on average, and was about as often too wide as too narrow.", "r²SCAN+U can choose the wrong magnetic order, or give one to a crystal that really has none."], "caution": "Some of these results are doubtful; see the notes after them.", "structure": {"cell": {"a": 5.89, "b": 7.097, "c": 10.14}, "sites": [["Ba", "4a", 0.0038, 0.0834, 0.4219], ["La", "4a", 0.0106, 0.2476, 0.7991], ["Co", "4a", 0.0083, 0.5441, 0.4169], ["O", "4a", 0.0059, 0.9032, 0.9244], ["O", "4a", 0.1777, 0.7482, 0.4735], ["O", "4a", 0.2406, 0.451, 0.3029], ["O", "4a", 0.2399, 0.9783, 0.1824]], "relaxed_in": "r²SCAN+U (U = 2.3 eV on Co)", "starting_structure": "a guess, made by putting other elements into another crystal's structure, and relaxing or resizing it with learned potentials"}, "values": {"electron_mass_mₑ": 19, "electron_masses_by_direction_mₑ": {"along a": 10, "along b": 30, "along c": 35}, "electron_density_of_states_mass_mₑ": 11, "effective_density_of_conduction_states_at_300_K_per_cm3": 9e+20, "conduction_bottom_at": "Γ", "distance_to_the_next_conduction_band_of_its_spin_eV": 0.0, "hole_mass_mₑ": 12, "hole_masses_by_direction_mₑ": {"along c": 12, "along a": 12, "along b": 14}, "hole_density_of_states_mass_mₑ": 15, "effective_density_of_valence_states_at_300_K_per_cm3": 1.4e+21, "valence_top_at": "zone-boundary point k = (0.5, 0.5, 0)", "distance_to_the_next_valence_band_of_its_spin_eV": 0.0}, "ground_state": {"method": "r²SCAN+U", "program": "dft", "energy_above_hull_meV_per_atom": 0, "magnetic_order": "antiferromagnetic"}, "notes_on_the_results": {"notes": ["The valence band comes within 0.02 eV of its top at Γ too.", "The gap of these bands, 1.81 eV, is well under HSE06's, 3.17, but HSE06 can overstate the gaps of such compounds, so either may be the nearer."], "on_the_method": {"known_error": "We have no test on magnets or on bands as narrow as its electrons' and holes', whose masses depend strongly on the functional and the U, and whose real carriers often hop as small polarons."}}, "run_times": {"this_property": ["r²SCAN+U single point with band energies, 6 runs (28 atoms, 90 k-points, spin-polarised): from 31 s (bands at 1 k-point) to 7.1 min (bands at 320 k-points) on 16 vCPUs, summing to 20 min.", "BoltzTraP2, band interpolation and Boltzmann transport (28 atoms, 14 bands, 433 irreducible k-points): 10 s on 4 vCPUs (AMD EPYC).", "Together these used 5.4 vCPU-hours."]}}